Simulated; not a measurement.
{"formula": "SrAu2Al4", "space_group": "Pnma", "property": "orbital make-up of the electronic states", "method": {"name": "r²SCAN, with Löwdin's projections of the states", "program": "our DFT code", "known_error": "In our tests on 61 crystals, our DFT code and VASP agreed within 0.05 eV on a centre and 1 point on a share nine times in ten, but another choice of orbitals often changes a share by 10 to 60% of itself, and typically moves a centre by 0.1 eV, or by 0.3 for an early metal's d and 0.7 for a metal's p."}, "notes": ["Our DFT code projects the states on free atoms' orbitals, made orthogonal by Löwdin's method, and our own script averages over energy, so counts and shares are approximate.", "A shell's centre is the mean energy of the middle 80% of its filled states, over all its element's atoms, and its marks are the means around their 10% and 90% points. Its count includes its share of the bonds, so a formally empty shell has one too.", "Energies are from the Fermi level, and states are counted down to −12 eV, or −17 for Al 3p. A shell may have gaps between its marks, so its centre is a mean and needn't be a level. Weight in a distant band can pull a mark far out, and the centre too.", "Densities of states are of both spins, and are converged to about 5%, except beside narrow peaks and in dips. Those at the Fermi level are averaged over about 0.1 eV, so beside a steep edge they take in its tail.", "The rest of the states lies in shells that aren't named, such as most elements' outer s, or in no orbital, as between the atoms. Most metals' empty p shells aren't projected on, so their neighbours' counts and shares take in part of that weight.", "The empty d shell of Sr is projected on for the shares, and not for the counts.", "The d shell of Sr is wide enough to take in part of the neighbours' states, so its weight at the Fermi level can be too high.", "These states are calculated without spin–orbit coupling, which would split Au 5d."], "structure": {"cell": {"a": 17.598, "b": 4.28, "c": 7.422}, "sites": [["Sr", "4c", 0.1143, 0.25, 0.01], ["Au", "4c", 0.2371, 0.25, 0.535], ["Au", "4c", 0.4606, 0.25, 0.8224], ["Al", "4c", 0.0948, 0.25, 0.4954], ["Al", "4c", 0.3016, 0.25, 0.2209], ["Al", "4c", 0.3087, 0.25, 0.8395], ["Al", "4c", 0.4576, 0.25, 0.2083]], "relaxed_in": "r²SCAN", "starting_structure": "a calculated one from the Alexandria database"}, "values": {"filled_shells": {"Au 5d": {"electrons_per_atom": 9.6, "centre_eV": -5.95, "lower_mark_eV": -7.0, "upper_mark_eV": -4.5}, "Al 3p": {"electrons_per_atom": 2.4, "centre_eV": -3.63, "lower_mark_eV": -8.1, "upper_mark_eV": -0.7}}, "states_at_the_fermi_level_per_eV_per_atom": 0.28, "mean_states_per_eV_per_atom_in_ranges_from_the_fermi_level": {"−1.5 to 0 eV": 0.35, "−0.3 to 0 eV": 0.31, "0 to 0.3 eV": 0.25, "0 to 1.5 eV": 0.24}, "shares_at_the_fermi_level_percent": {"Al 3p": 56, "Sr 4d": 18, "Au 5d": 6, "the rest": 20}, "states_at_the_fermi_level_per_eV_per_atom_of_its_element": {"Sr 4d": 0.37, "Au 5d": 0.057, "Al 3p": 0.28}}, "ground_state": {"method": "r²SCAN", "program": "our DFT code", "energy_above_hull_meV_per_atom": 9, "magnetic_order": "none"}, "notes_on_the_results": {"notes": ["Within 1.5 eV of the Fermi level the density of states, per eV and atom and averaged over about 0.1 eV, is highest (0.44) at the lower end of that range. Within 1.5 eV of the Fermi level it is lowest (0.19) at +1.00 eV."]}, "run_times": {"this_property": ["Our DFT code, r²SCAN single point with density of states, 2 runs (28 atoms, 120 k-points, 540-point k-mesh for the density of states): 3.1 to 3.5 min each on 16 vCPUs (Intel Xeon).", "Of these, the runs added for the analysis of the shells (methods run: r²SCAN) used 49 vCPU-minutes.", "Of these, the runs added for the analysis of the Fermi level (methods run: r²SCAN) used 56 vCPU-minutes.", "A calculation may also rest on runs that weren't added for it."]}}